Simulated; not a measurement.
{"formula": "ZnP2S6", "space_group": "C2/c", "property": "point defect", "of": {"defect": "Dy on Zn's site"}, "method": {"name": "r²SCAN supercell at one k-point, searched from several starting structures in PBEsol, corrected for its size, and set against HSE06's band edges, with the 4f electrons of Dy held in the core, as many as Dy³⁺ has", "program": "VASP 6.6.1, with our DFT code for the band edges and the permittivity, and pydefect 0.10.1 for the correction", "known_error": "This sort of defect wasn't checked systematically, but donors' levels deeper than 0.1 eV were 0.4 eV from measured ones on average, and anion vacancies' 0.6 eV; any level at which the 4f shell of Dy gains or loses an electron is missing, and so is any charge that needs one; formation energies were 0.5 eV off for Schottky and Frenkel pairs, nearly all in halides, and a like calculation of neutral oxygen vacancies was 0.8 eV off."}, "notes": ["Charges from +1 to −1 were calculated, in a supercell of 54 atoms whose images lie 11.2 Å apart. There, at one mean-value k-point, away from Γ, VASP relaxed eleven defect structures with PBEsol, and then, with r²SCAN, the best at each charge that the defect held. A relaxation stops, often at its first step in the second functional, once it is predicted to gain under 4 meV more in the first or 8 meV in the second, and that gain is counted. One that runs out of steps may have up to 50 meV left. The size correction (after Kumagai and Oba) uses a static permittivity of 7.5 to 10.8 by axis.", "The 4f electrons of Dy are held in the core, so any band edge, level or trapping that they would bring is left out.", "The remaining notes are on the crystal's structure and ground state.", "The gap in r²SCAN is typically 20 to 30% too narrow, by our tests."], "caution": "Some of these results are doubtful; see the notes after them.", "values": {"host_band_gap_eV": 3.04, "stable_charges": [1, 0, -1], "transition_levels": [{"charges": "+1/0", "above_valence_band_eV": 1.59, "below_conduction_band_eV": 1.45}, {"charges": "0/-1", "above_valence_band_eV": 1.78, "below_conduction_band_eV": 1.26}], "formation_energy_with_fermi_level_at_valence_band_top_eV": {"+1": 0.26, "0": 1.85, "-1": 3.63}, "formation_energy_with_fermi_level_in_mid_gap_eV": 1.78, "growth_for_these_energies": {"favours_the_defect": "most", "chemical_potentials_from_elements_at_0_K_eV": {"Dy": -6.53, "Zn": -2.0}, "in_equilibrium_with": ["the phases into which the crystal would decompose, in its place", "solid P₂S₇ from the Materials Project", "solid P₄S₁₀ from the Materials Project", "solid Zn₄(P₂S₆)₃ from the Materials Project", "solid DyPS₄ from the Materials Project"]}, "unpaired_electrons_outside_4f_shells": {"+1": 0, "0": 1, "-1": 0}, "capture_of_a_carrier": {"charge_before": 0, "captures": "hole", "zero_phonon_line_eV": 1.59, "relaxation_energy_eV": 0.67, "mean_phonon_energy_meV": 28, "huang_rhys_factor": 24.1, "classical_barrier_to_nonradiative_capture_eV": 0.32, "emission_peak_if_radiative_eV": 0.93, "emission_width_at_300_K_eV": 0.46}}, "structure": {"cell": {"a": 12.508, "b": 12.54, "c": 5.671, "beta": 116.63}, "sites": [["Zn", "4e", 0, 0.2132, 0.25], ["P", "8f", 0.219, 0.4152, 0.3005], ["S", "8f", 0.1067, 0.0864, 0.5923], ["S", "8f", 0.1299, 0.2854, 0.1034], ["S", "8f", 0.1515, 0.44, 0.5793]], "relaxed_in": "r²SCAN", "starting_structure": "a calculated one from the Alexandria database"}, "ground_state": {"method": "r²SCAN", "program": "our DFT code", "energy_above_hull_meV_per_atom": 45, "magnetic_order": "none"}, "notes_on_the_results": {"notes": ["Aligned by the mean electrostatic potential, HSE06's valence-band top lies 0.44 eV below r²SCAN's, and its conduction-band bottom 0.26 eV above r²SCAN's, whose gap is 2.35 eV with the supercell's settings. Unless it is said below, a deep level stays put while those edges move, so its depth changes by that edge's shift.", "At a charge of +1, it has 4 S at 2.59 to 2.67 Å, where Zn had 4 S at 2.32 to 2.40 Å, and lies 0.3 Å off the site. At a charge of 0, with one unpaired electron and 56% of the atoms' spin on one P and one S, it has 5 S at 2.60 to 2.75 Å, where Zn had 4 S at 2.32 to 2.40 Å, and lies 0.3 Å off the site. At a charge of −1, it has 5 S at 2.61 to 2.74 Å, where Zn had 4 S at 2.32 to 2.40 Å, and lies 0.3 Å off the site, and one S atom has moved 1.0 Å off its site.", "These energies put the crystal 45 meV per atom above its competing phases of other formulas, so it is taken as level with them, which narrows the chemical potentials' range or fixes them.", "At a charge of 0 the defect can capture a hole from the valence-band top, which frees 1.59 eV. The atoms then move, by 6.6 amu^½ Å in mass-weighted distance, and give 0.67 eV to phonons, so the emission peaks at 0.93 eV. By the forces that set off that motion, the phonons' mean energy is 28 meV, and so the Huang–Rhys factor is 24. That makes the band 0.32 eV wide at half its height in the cold, and 0.46 eV at 300 K. The two states' parabolas cross 0.32 eV up, which is the classical barrier to capture without light. Any error in HSE06's gap passes into these energies. Stiff modes rule the phonons' mean energy, so the Huang–Rhys factor is a lower bound. This isn't the light of a transition within Dy's own d or f shells, which wasn't calculated. In our tests in GaN, this method's emission peaks were 0.15 to 0.9 eV too low.", "The charge 0 is stable by only 0.09 eV, which is within this method's error, so it may not be stable at all. Only the nearest neighbours are listed, so longer bonds may be left out. HSE06 often makes so wide a gap too narrow, by a few tenths of an eV or, in the widest, by over 2 eV, so levels may lie further from one edge or both than is given, and one just inside the true gap may be missed. The edges' error also passes into the formation energies of charged states, and of those with a shallow or localised carrier."]}, "run_times": {"this_property": ["Our DFT code, r²SCAN single point (18 atoms, 24 k-points): 16 s on 4 vCPUs (Intel Xeon).", "Our DFT code, HSE06 single point with band energies (18 atoms, 24 k-points, bands at 3 k-points): 69 s on 16 vCPUs (AMD EPYC).", "Our DFT code, r²SCAN single point with band energies (18 atoms, 45 k-points, bands at 4 k-points): 18 s on 4 vCPUs (Intel Xeon).", "Our DFT code, r²SCAN DFPT Γ-point phonons, permittivity and Born charges with their ground state (18 atoms, 45 k-points, further k-points of its own for the field's response): 35 s on 16 vCPUs (AMD EPYC).", "pydefect, finite-size charge corrections, 12 runs: 1 to 3 s each on 4 vCPUs (AMD EPYC), summing to 24 s.", "Its runs, timed or not, include those on the perfect crystal, and any on an element, but not those behind its hull of competing phases."]}}